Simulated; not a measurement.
{"formula": "ZnSiN2", "space_group": "Pna2_1", "property": "point defect", "of": {"defect": "interstitial H"}, "method": {"name": "DD-RSH-CAM supercell at one k-point, with the atoms relaxed from where r²SCAN left them after a search in PBEsol, and corrected for its size, with r²SCAN's changes of energy in a larger supercell of 160 atoms", "program": "VASP 6.6.1, with our DFT code for the band gap and the permittivities, and pydefect 0.10.1 for the correction", "known_error": "Hydrogen's levels were 0.13 eV from measured ones on average in eight semiconductors, though in wide gaps it came out deep where a shallow state is also seen; those tests had no larger supercell and no relaxation in the hybrid."}, "notes": ["Charges from +1 to −1 were calculated, in a supercell of 64 atoms whose images lie 9.6 Å apart. There, at one mean-value k-point, away from Γ, VASP relaxed 29 defect structures with PBEsol, and then, with r²SCAN, the best at each charge that the defect held. A relaxation stops, often at its first step in the second functional, once it is predicted to gain under 4 meV more in the first or 8 meV in the second, and that gain is counted. One that runs out of steps may have up to 50 meV left. The size correction (after Kumagai and Oba) uses a static permittivity of 9.0 to 9.8 by axis.", "Only its likeliest places were calculated, so a lower one may have been missed. Only the nearest neighbours are listed, so longer bonds may be left out.", "The remaining notes are on the crystal's structure and ground state.", "The gap in r²SCAN is typically 20 to 30% too narrow, by our tests."], "structure": {"cell": {"a": 5.235, "b": 6.254, "c": 5.022}, "sites": [["Zn", "4a", 0.0836, 0.1245, 0], ["Si", "4a", 0.0727, 0.6251, 0.001], ["N", "4a", 0.0555, 0.5988, 0.3469], ["N", "4a", 0.1077, 0.1519, 0.4055]], "relaxed_in": "r²SCAN", "starting_structure": "a calculated one from the Materials Project"}, "values": {"host_band_gap_eV": 5.49, "stable_charges": [1, -1], "transition_levels": [{"charges": "+1/-1", "above_valence_band_eV": 4.05, "below_conduction_band_eV": 1.44}]}, "ground_state": {"method": "r²SCAN", "program": "our DFT code", "energy_above_hull_meV_per_atom": 0, "magnetic_order": "none"}, "notes_on_the_results": {"notes": ["VASP then relaxed the perfect cell and four of the defect's structures in DD-RSH-CAM, on the same lattice. The perfect cell's atoms moved by up to 0.02 Å, which gained 0.09 eV, and the defect's structures were given the same moves beforehand. The valence-band top is the perfect cell's highest level, moved by r²SCAN's step from its k-point to the true top. The gap of 5.49 eV is DD-RSH-CAM's by our DFT code on r²SCAN's structure, less the 0.06 eV by which relaxing narrowed it at the cell's k-point. DD-RSH-CAM's share of exact exchange falls from 100% at short range to 21% at long range, which is the inverse of the crystal's electronic permittivity, and is half way between at 0.3 Å.", "With r²SCAN, VASP also relaxed the states that are stable or nearly so in a larger supercell, of 160 atoms whose images lie 12.5 Å apart, and corrected them likewise. That changed their energies by −0.01 eV at +1, 0.00 eV at 0 and +0.01 eV at −1. DD-RSH-CAM wasn't run in that cell, and its energies at those charges are given the same changes.", "As the Fermi level rises through the gap, the defect's charge goes from +1 to −1. (+1/−1) lies 4.05 eV above the valence-band top and 1.44 eV below the conduction-band bottom. It takes more than one electron at once (negative U), and there the charge 0 lies 0.97 eV higher.", "Counting from the valence-band top, the study from r²SCAN's energies, in HSE06's gap of 4.9 eV, has (+1/−1) at 3.49 eV. That puts (+1/−1) 1.36 eV below HSE06's conduction-band bottom.", "At a charge of +1, it has 1 N at 1.00 Å. At a charge of −1, it has 2 Si at 1.64 to 1.87 Å and 1 Zn at 1.84 Å.", "The defect's own relaxation in DD-RSH-CAM gained 0.03 eV at +1, 0.03 eV at 0 and 0.01 eV at −1.", "From H₂ gas at 1000 K and 1 bar, whatever else that would form, H⁺ costs −1.15 eV with the Fermi level at the valence-band top."]}, "run_times": {"this_property": ["Our DFT code, r²SCAN DFPT permittivity and Born charges with their ground state (16 atoms, 72 k-points, further k-points of its own for the field's response): 11 s on 16 vCPUs (AMD EPYC).", "Our DFT code, RPA@r²SCAN dielectric matrix at one q-point with its ground state (16 atoms, 4 k-points, 686 empty bands, 150 eV screening cutoff): 15 s on 16 vCPUs (AMD EPYC).", "Our DFT code, DD-RSH-CAM single point (16 atoms, 36 k-points): 24 s on 16 vCPUs (AMD EPYC).", "Our DFT code, DD-RSH-CAM's screened stand-in single point with band energies (16 atoms, 36 k-points, bands at 8 k-points): 1.9 min on 16 vCPUs (Intel Xeon).", "Our DFT code, r²SCAN single point (16 atoms, 72 k-points): 8 s on 4 vCPUs (Intel Xeon 6975P-C).", "Our DFT code, HSE06 single point with band energies (16 atoms, 36 k-points, bands at 8 k-points): 66 s on 16 vCPUs (AMD EPYC).", "Our DFT code, r²SCAN single point with band energies (16 atoms, 108 k-points, bands at 4 k-points): 10 s on 4 vCPUs (AMD EPYC).", "Our DFT code, r²SCAN DFPT Γ-point phonons, permittivity and Born charges with their ground state (16 atoms, 72 k-points, further k-points of its own for the field's response): 4 s on one H100 GPU.", "pydefect, finite-size charge corrections, 37 runs: 1 to 4 s each on 4 vCPUs, summing to 83 s.", "Its runs, timed or not, include those on the perfect crystal, and the semilocal search for the defect's structures."]}}